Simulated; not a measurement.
{"formula": "YGaTeO6", "space_group": "P-31c", "property": "spin–orbit splittings at the band edges", "method": {"name": "r²SCAN with spin–orbit coupling", "program": "dft", "known_error": "In our tests on 11 semiconductors with no atom heavier than tellurium, r²SCAN's split-off energies were typically 5% under the measured ones (in Carrier and Wei, arXiv:cond-mat/0403409), while its gaps are usually too narrow, and its spin splittings have had only one test against measurement (Sakano et al., arXiv:1205.3005)."}, "notes": ["The bands, and so the gap, were made self-consistent with spin–orbit coupling, with no atom moved.", "The crystal has an inversion, which with time reversal keeps every level twofold, so no band's spins are split.", "Coordinates of k are in the reciprocal axes of the conventional cell.", "The remaining notes are on the crystal's structure and ground state.", "The gap in r²SCAN is typically 20 to 30% too narrow, by our tests."], "structure": {"cell": {"a": 5.101, "c": 9.781}, "sites": [["Y", "2b", 0, 0, 0], ["Ga", "2c", "1/3", "2/3", 0.25], ["Te", "2d", "2/3", "1/3", 0.25], ["O", "12i", 0.0085, 0.3665, 0.6402]], "relaxed_in": "r²SCAN", "starting_structure": "a calculated one from the Alexandria database"}, "values": {"r²SCAN_gap_without_the_coupling_eV": 4.17, "r²SCAN_gap_with_the_coupling_eV": 4.18, "valence_top_at": "near k = (0.21, 0.19, 0.12)", "conduction_bottom_at": "Γ", "valence_spin_splitting_meV": 0, "valence_spin_splitting_coefficient_α_eV_Å": 0, "conduction_spin_splitting_meV": 0, "conduction_spin_splitting_coefficient_α_eV_Å": 0}, "ground_state": {"method": "r²SCAN", "program": "dft", "energy_above_hull_meV_per_atom": 0, "magnetic_order": "none"}, "notes_on_the_results": {"notes": ["Without the coupling, neither edge is a threefold level that lies clear of the other bands, so no split-off energy is given."]}, "run_times": {"this_property": ["r²SCAN+SOC single point with band energies (18 atoms, 48 k-points, with a search for the band edges over many further k-points): 14 s on 16 vCPUs (AMD EPYC)."]}}